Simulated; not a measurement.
{"formula": "PbGa2Sb2O7", "space_group": "R32", "property": "relaxed structure and formation energy", "method": {"name": "r²SCAN", "program": "dft", "known_error": "On oxides and halides in our tests, it missed measured formation enthalpies by 0.07 eV per atom and volumes by 1% on average. Its competing phases and elements may have used any of our builds. Put on one zero, their energies agreed within 0.13 meV per atom in nine of ten, but about one magnetic run in fifty ended in another state."}, "notes": ["A learned potential took the relaxation's first steps, and DFT finished it. No distortion of lower symmetry was looked for, except any that an order of spins or orbitals brings, so the crystal may be unstable against one.", "The values with spin–orbit coupling rest on a further run, with no atom moved. All the others leave it out. In our tests on four compounds of Pb, formation energies lay 0.12 eV per atom below measured enthalpies on average without the coupling, and 0.03 below with it.", "The hull is built from a list of measured and predicted phases of these elements, in the same method. Most of those were relaxed by a learned potential and then loosely by DFT, which in a few left the potential's cell as it was.", "Without spin–orbit coupling, which lowers free atoms of Tl, Pb, Bi and Po, the cohesive energy is too high.", "A label such as O1 counts that element's sites, in the structure's order.", "Our list of phases has no other structure of this formula, so none was compared.", "The gap in r²SCAN is typically 20 to 30% too narrow, by our tests."], "values": {"formation_energy_eV_per_atom": -1.624, "energy_above_hull_meV_per_atom": 48, "cohesive_energy_eV_per_atom": 4.41, "band_gap_eV": 3.08, "gap_is_direct": false, "least_direct_gap_eV": 3.64, "density_g_per_cm3": 5.69, "volume_Å3_per_atom": 17.06, "magnetic_order": "none", "formation_energy_with_spin_orbit_eV_per_atom": -1.588, "band_gap_with_spin_orbit_eV": 2.98, "least_direct_gap_with_spin_orbit_eV": 3.42, "dimensions_of_bonding": 3, "is_polar": false, "nearest_neighbours_Å": {"Ga–O": 1.8, "Sb–O": 1.97, "Pb–O": 2.61}, "neighbours": {"Pb": "6 O at 2.61 Å [PbO₆ trigonal prism]", "Ga": "4 O (1 at 1.80 and 3 at 1.85 Å) [GaO₄ tetrahedron]", "Sb": "3 O at 1.97 Å [SbO₃ trigonal pyramid]", "O1": "2 Ga at 1.80 Å (180° apart)", "O2": "1 Ga at 1.85 Å, 1 Sb at 1.97 Å (Ga–O–Sb 113°) and 1 Pb at 2.61 Å"}, "shortest_distances_of_other_pairs_Å": {"Ga–Sb": 3.18, "Ga–Ga": 3.59, "Pb–Ga": 3.83}, "lowest_mixture_of_other_formulas": [{"formula": "Ga4Sb2O9", "space_group": "Pbam", "share_of_atoms": 0.469, "formation_energy_eV_per_atom": -1.862, "structure_is_by_analogy": true}, {"formula": "Pb4GaSb3O13", "space_group": "R3m", "share_of_atoms": 0.438, "formation_energy_eV_per_atom": -1.579, "structure_is_from": "the Materials Project"}, {"formula": "Ga2O3", "space_group": "C2/m", "share_of_atoms": 0.052, "formation_energy_eV_per_atom": -2.087, "structure_is_from": "the Materials Project"}, {"formula": "Sb", "share_of_atoms": 0.042}], "energy_above_that_mixture_meV_per_atom": 48}, "structure": {"cell": {"a": 5.452, "c": 23.864}, "sites": [["Pb", "3a", 0, 0, 0], ["Ga", "6c", 0, 0, 0.4247], ["Sb", "6c", 0, 0, 0.2231], ["O", "3b", 0, 0, 0.5], ["O", "18f", 0.0102, 0.6234, 0.9342]], "relaxed_in": "r²SCAN", "before_relaxation": {"source": "a calculated one, made by putting other elements into a structure from the Materials Project or the Crystallography Open Database and relaxing it with the learned potential PET-OMat", "space_group": "R32", "cell": {"a": 5.509, "c": 24.43}, "sites": [["Pb", "3a", 0, 0, 0], ["Ga", "6c", 0, 0, 0.4255], ["Sb", "6c", 0, 0, 0.2235], ["O", "3b", 0, 0, 0.5], ["O", "18f", 0.0091, 0.6268, 0.9337]]}}, "notes_on_the_results": {"notes": ["Through its 6 O, Pb shares corners with 6 Ga and 6 Sb. Through its 4 O, Ga shares corners with 3 Pb, 1 Ga (Ga–O–Ga 180°) and 3 Sb. Through its 3 O, Sb shares corners with 3 Pb and 3 Ga.", "The formation energy is relative to fcc Pb, α-Ga, rhombohedral Sb and O₂ molecules.", "No moments survive from a start with parallel spins.", "The band gap is indirect, from the zone-boundary point k = (0, 0, 1.5) to a point near k = (0.33, 0.33, 0.25). The least direct gap lies at a point near k = (0.34, 0.32, 0.5). Here k is in the reciprocal axes of the conventional cell."]}, "run_times": {"relaxation_and_ground_state": ["The learned potential PET-MAD, first guess at the structure, which DFT may not use (12 atoms): 9 s on 4 vCPUs (AMD EPYC).", "r²SCAN single point, 2 runs (12 atoms): 12 s (32 k-points) and 16 s (49 k-points, spin-polarised) on 4 vCPUs (Intel Xeon).", "r²SCAN relaxation (12 atoms, 49 k-points, 7 steps): 16 s on 4 vCPUs (Intel Xeon).", "r²SCAN relaxation (12 atoms, 196 k-points, 2 steps): 8 s on 16 vCPUs (Intel Xeon).", "r²SCAN single point with band energies, 3 runs (12 atoms, 49 k-points): from 13 s (bands at 15 k-points) to 25 s (bands at 36 k-points) on 4 vCPUs (Intel Xeon), summing to 55 s.", "r²SCAN+SOC single point with band energies (12 atoms, 32 k-points, bands at 12 k-points): 9 s on 16 vCPUs (Intel Xeon).", "Together these used 12 vCPU-minutes."]}}